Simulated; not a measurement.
{"property": "binding of a point defect to a dislocation", "host": "SiC", "host_structure": "zinc-blende", "dislocation": "Lomer edge dislocation", "burgers_vector": "1/2⟨110⟩, 3.08 Å long", "line": "⟨110⟩", "glide_plane": "{001}", "core": "C core", "form": "5/7 ring (rings as seen along the line)", "defect": "Ga in place of Si", "series": ["Substitutes for Si, and its vacancy, at the Lomer edge dislocation (C core) in 3C-SiC, by defect", "Ga in place of Si at the dislocations of 3C-SiC, by dislocation"], "definition": "The defect's energy in the perfect crystal less that at its best place found at the core, each over the same cell without it, so that a positive value means attraction. The defect is defined by the atoms added and removed, and may take any shape. The main value has the Fermi level at the middle of each method's own gap, and on each side the charge that HSE06 makes stable there, among those found. The cores' own bands keep their filling.", "cell": "A periodic cell of 560 atoms, 12.3 Å long along the line, has two straight dislocations of opposite sign. Each lies 15 Å from the nearest other, and the cell was strained to cancel its mean stress, except along the line. The two cores are chemically unlike. One dislocation takes the defect.", "method": "Plane-wave PAW DFT in our DFT code, at 0 K, with no vibrations or spin–orbit coupling. Every run has a cutoff of 330 eV (the middle of its fade, and below the program's default for many elements) and Gaussian smearing of 0.01 eV. r²SCAN relaxed the structures, at its own lattice. The values in HSE06 and a dielectric-dependent r²SCAN hybrid (15.3% exact exchange, which is 1/ε∞ in r²SCAN) are single points on those. Each supercell's energy follows our DFT code's search for lower electronic states, magnetic ones included. The reference is a perfect supercell of 576 atoms with the same length along the line. Forces are under 0.02 eV/Å, at the k-point (¼, ¼, ¼). Charged cells have Kumagai and Oba's correction, with r²SCAN's static permittivity (a mean of 9.8), and the two cells are aligned by the potential at the atoms farthest from the cores. A charge counts only where our own test finds its carriers bound to the defect, and not spread through the cell or along a core. A carrier that only a hybrid's own relaxation would trap is missed.", "search": "At the core the learned potential PET-MAD made 55 relaxations, from unlike sites and from random leaps. At each charge of the main search another learned potential relaxed 33 starts. DFT relaxed 16 structures: the lowest of those and some sites picked for their strain or bonding, and at other charges its own lowest and some with a bond opened. The perfect crystal was searched likewise, with 3 in DFT.", "known_errors": "This kind of calculation missed its small check against measurements. In Si, r²SCAN binds neutral O 44% and neutral B 90% more strongly than measured, and neutral Au 53% more weakly, though measurements average over sites. A weaker check of sites, mostly against images of nitride alloys, passed with 9 of 10: in eight cases in GaN, AlN and diamond (four from one experiment) r²SCAN puts the solute on the observed side of the core, as its size alone would, and in GaN it picks the dislocation that gathers more Al, but not the one that gathers more Mg. Binding energies in other hosts, and the charge levels, are unchecked. In 15 repeats, a cell with 1.8 times the atoms changed r²SCAN's binding by 0.025 eV (3%) on average, and by up to 0.08 eV (20%) for a charged dopant in GaAs. In 5, a longer line changed it by 0.016 eV (1%) on average. In 29 random cases, two searches from different seeds, one twice as wide and neither with exchanges of atoms, gave main values within 0.05 eV in 25. For a vacancy and an interstitial in SiC they differed by 0.6 and 0.7 eV (19 and 66%). In 6 cases the energy at some charge differed by over 0.1 eV, so the other charges and the levels are less sure. On 67 bindings in 14 semiconductors, r²SCAN in VASP differed by 0.024 eV (2%) on average, and at most by 0.18 eV (43%), for Cu in InP. That leaves out five in which VASP ended in another spin state, and those in which it gave no value. In 58 tests of r²SCAN, PBEsol and RPBE on small cells, these settings gave forces within 0.5% of those at 600 eV with the default cores.", "doubts": ["Some of these results are doubtful; see the notes after them."], "charge": {"at_the_core": -1, "in_the_perfect_crystal": -1}, "binding_energy_eV": {"r²SCAN": 1.31, "HSE06": 1.34, "dielectric-dependent r²SCAN hybrid": 1.35}, "agreement": "All find attraction. They span 0.04 eV, or 3% of their mean size.", "by_charge": {"+3": {"r²SCAN at the core": "leaves holes in a band", "r²SCAN in the perfect crystal": "not calculated"}, "+1": {"r²SCAN at the core": "4 C at 1.89–2.10 Å, 0.0 μB, but not stable while the clean core is neutral, so the core itself may hold these carriers", "r²SCAN in the perfect crystal": "leaves holes in a band"}, "0": {"r²SCAN at the core": "4 C at 1.91–2.06 Å, 1.0 μB, but not stable while the clean core is neutral, so the core itself may hold these carriers", "r²SCAN in the perfect crystal": "4 C at 1.99–2.03 Å, 1.0 μB"}, "−1": {"r²SCAN at the core": "4 C at 2.05–2.18 Å, 0.0 μB", "r²SCAN in the perfect crystal": "4 C at 2.00 Å, 0.0 μB", "binding_eV": {"r²SCAN": 1.31, "HSE06": 1.34}}}, "charge_levels": {"about": "Transitions between the charges that count, in eV above the perfect crystal's valence edge, so with no shallow, hydrogen-like ones. HSE06 has only the charges that r²SCAN makes stable in or near its gap, at the core or in the crystal. The core's are given only within the window in which the clean core stays neutral, as judged by the clean array's bands and by opening a bond to trap two carriers.", "r²SCAN": {"crystal's_gap": 1.72, "in_the_perfect_crystal": {"0/−1": 0.17}, "window": [0.34, 1.66], "at_the_core": "none found", "binding_eV_with_the_Fermi_level_at_the_window's_ends": [1.31, 1.31]}, "HSE06": {"crystal's_gap": 2.23, "in_the_perfect_crystal": {"0/−1": 0.25}, "window": [0.34, 2.18], "at_the_core": "none found", "binding_eV_with_the_Fermi_level_at_the_window's_ends": [1.34, 1.34]}}, "by_place": {"about": "r²SCAN's binding at each unlike place that it relaxed, with the charge −1 there and in the perfect crystal. ", "columns": ["x from the core's middle (Å)", "y", "the clean site's volume (% over the crystal's)", "nearest atoms", "binding (eV)"], "rows": [[0.0, -3.1, 19.8, "4 C at 2.05–2.18 Å", 1.31], [2.0, -1.0, 8.5, "4 C at 1.96–2.20 Å", 0.51], [5.2, -1.1, 3.1, "4 C at 1.97–2.12 Å", 0.35], [7.6, 5.5, 0.0, "4 C at 1.97–2.02 Å", 0.0, "between the dislocations"], [1.4, 1.4, -6.4, "4 C at 1.92–2.02 Å", -0.46], [0.0, 3.7, -10.2, "4 C at 1.92 Å", -0.95]]}, "structures_in_r²SCAN": {"about": "Of the main states. Atoms are given in Å from the guest, with z along the line, and at the core y normal to {001}. The crystal's nearest neighbours are 1.89 Å apart. A Löwdin charge depends on its basis, and suits only a comparison of the two places.", "clean_core": {"period_ang": 3.08, "in_6.16_ang_of_line": {"rings_of_3_4_5_or_7_atoms": {"5": 4, "7": 4}, "atoms_without_their_four_usual_neighbours": {"C bonded to 1 C and 3 Si": 4}}, "shortest_and_longest_bonds_ang": {"Si–C": [1.79, 2.07], "C–C": [1.64, 1.64]}, "least_and_greatest_bond_angle_deg": [92, 129]}, "at_the_core": {"ang_from_the_core's_middle": 3.1, "side": "away from the extra half-plane (stretched)", "clean_site's_Voronoi_volume_percent_over_the_crystal's": 19.8, "clean_site's_neighbours": {"C": 4}, "electron's_potential_energy_at_the_clean_site_over_the_far_atoms'_eV": -0.91, "nearest_atoms": "4 C at 2.05–2.18 Å", "ang_off_its_site": 0.04, "host_atoms_that_moved_over_0.3_bonds": 0, "Lowdin_charge_e": 0.51, "moment_added_to_the_cell_muB": 0.0, "charge_correction_eV": 0.1, "atoms": ["Ga 0.00 0.00 0.00", "C 0.00 -1.27 1.62", "C 0.00 -1.27 -1.62", "C 1.89 1.08 0.00", "C -1.89 1.08 0.00", "Si 0.00 -0.07 -3.07", "Si 0.00 -0.07 3.07", "Si 1.56 -2.39 -1.55", "Si -1.56 -2.38 1.55", "Si 1.56 -2.39 1.55", "Si -1.56 -2.39 -1.55", "Si 3.30 -0.15 0.00", "Si -3.30 -0.15 0.00", "Si -2.02 2.14 1.53", "Si 2.02 2.14 -1.53", "Si 2.02 2.14 1.53", "Si -2.02 2.14 -1.53"]}, "in_the_perfect_crystal": {"nearest_atoms": "4 C at 2.00 Å", "ang_off_its_site": 0.0, "host_atoms_that_moved_over_0.3_bonds": 0, "Lowdin_charge_e": 0.53, "moment_added_to_the_cell_muB": 0.0, "charge_correction_eV": 0.1, "atoms": ["Ga 0.00 0.00 0.00", "C 0.94 -0.67 1.63", "C 0.94 -0.67 -1.63", "C 0.00 2.00 0.00", "C -1.88 -0.67 0.00", "Si 0.01 -0.01 3.08", "Si 0.01 -0.01 -3.08", "Si 1.77 2.53 0.00", "Si -1.79 -2.51 0.00", "Si -2.68 -0.01 1.53", "Si 2.66 -0.01 1.55", "Si -0.88 2.53 1.53", "Si 0.90 -2.51 1.55", "Si 2.66 -0.01 -1.55", "Si 0.90 -2.51 -1.55", "Si -2.68 -0.01 -1.53", "Si -0.88 2.53 -1.53"]}}, "notes_on_the_results": {"doubts": ["So whatever happens over about 5 Å from a core may owe more to the cell than to a lone dislocation."]}, "run_times": ["r²SCAN relaxation of the host alone in the dipole's cell, with a search for lower electronic states, in our DFT code (560 atoms): 261 s on 16 vCPUs (AMD EPYC).", "a search of a defect's sites and shapes, with the learned potential PET-MAD, 2 runs (560 to 576 atoms): 236 to 243 s each on 16 vCPUs (AMD EPYC).", "r²SCAN relaxation of the defect in the dipole's cell, with a search for lower electronic states, in our DFT code, 16 runs (560 atoms): 18 to 130 s each on one H100.", "relaxations with a learned potential, and not DFT, 7 runs (560 to 576 atoms): 3 to 14 s each on one shared H100.", "HSE06 single point of the defect in the dipole's cell, with a search for lower electronic states, in our DFT code, 2 runs (560 atoms): 30 to 33 s each on one H100.", "HSE06 single point of the host alone in the dipole's cell, with a search for lower electronic states, in our DFT code (560 atoms): 32 s on one H100.", "r²SCAN relaxation of carriers that the clean core traps, in the dipole's cell, with a search for lower electronic states, in our DFT code, 2 runs (560 atoms): 290 to 336 s each on 16 vCPUs (AMD EPYC).", "dielectric-dependent r²SCAN hybrid single point of the defect in the dipole's cell, with a search for lower electronic states, in our DFT code (560 atoms): 41 s on one H100.", "dielectric-dependent r²SCAN hybrid single point of the host alone in the dipole's cell, with a search for lower electronic states, in our DFT code (560 atoms): 39 s on one H200.", "r²SCAN relaxation of the host alone in the perfect supercell, with a search for lower electronic states, in our DFT code (576 atoms): 245 s on 16 vCPUs (AMD EPYC).", "r²SCAN relaxation of the defect in the perfect supercell, with a search for lower electronic states, in our DFT code, 3 runs (576 atoms): 18 to 49 s each on one H100.", "HSE06 single point of the defect in the perfect supercell, with a search for lower electronic states, in our DFT code, 2 runs (576 atoms): 30 to 34 s each on one H100.", "HSE06 single point of the host alone in the perfect supercell, with a search for lower electronic states, in our DFT code (576 atoms): 29 s on one H200.", "dielectric-dependent r²SCAN hybrid single point of the defect in the perfect supercell, with a search for lower electronic states, in our DFT code (576 atoms): 46 s on one H100.", "dielectric-dependent r²SCAN hybrid single point of the host alone in the perfect supercell, with a search for lower electronic states, in our DFT code (576 atoms): 36 s on one H200."]}